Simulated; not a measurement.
{"material": "amorphous SiO₂/largely crystalline HfO₂ with an oxide layer of 75% Ac and 25% Ga", "family": "dipole layers between amorphous silica and largely crystalline hafnia", "design": {"dopant": "Ac", "codopant": "Ga", "share": 25}, "added_cations_1e14_per_cm2": {"Ac": 5.44, "Ga": 1.81}, "method": "Learned potentials made this structure. NEP89 quenched the two films, and PET-MAD relaxed them, and then, with every mass set to 25 u, melted the middle of the stack at 5000 K, held it at 3200 K for 4.5 ps, cooled it to 1400 K in 9 ps and then to 100 K, and relaxed it. r²SCAN at 500 eV (PAW, Γ point, dipole correction) then relaxed it for up to 12 steps, towards 0.12 eV/Å. Atoms tagged 0 stayed where the potentials put them, and those tagged 2 moved as one body. The undoped stacks' and crystalline oxides' values were calculated beforehand in the DFT code, with the same PAW files. A threshold shift is the vacuum step of a blank, which is the same stack with a layer of HfO₂, less this stack's.", "check_against_measurements": "This method missed its check: for six elements, differences between mean shifts were 0.32 V off, where 0.25 was allowed and predicting no change gives 0.44. That supports a large change's direction, and not its size. The other quantities are unchecked. No measured shift was compared for Ac. No measured shift was compared for Ga.", "limits": "There is no silicon channel, gate metal or fixed charge, and the layer was put at the interface by hand. The potentials have no explicit long-range electrostatics. PET-MAD's energies favour large dipoles more than r²SCAN's do, so it probably exaggerates differences between layers. The slab's free faces can set its gap. The melt's height is fixed by an assumed volume for each oxide, which the added thickness mostly repeats.", "note": "This is one small glass. Its step scatters from glass to glass by 0.6 to 1.2 V, depending on the layer, so only the mean of many is a prediction. A state's shares are as the DFT code divides it among the atoms, and another division would give other shares.", "zero_of_the_shifts": "The blank only adds HfO₂ to HfO₂, which should shift nothing, yet its vacuum step lies 0.26 ± 0.05 V from that of the stack with no layer, for an unknown cause. So the zero of these shifts is unsure by about that much, and those from the blank were mostly more negative than the measured ones.", "threshold_shift_of_all_cells_V": {"mean": -0.491, "standard_error": 0.072, "cells": 126, "mean_from_the_stack_with_no_layer": -0.238}, "r2SCAN": {"vacuum_step_hafnia_less_silica_eV": 0.366, "slab_gap_eV": 3.764, "highest_filled_state_shares": {"Si": 0.0, "O": 0.95, "Hf": 0.04, "Ac": 0.0, "Ga": 0.0}, "lowest_empty_state_shares": {"Si": 0.34, "O": 0.63, "Hf": 0.0, "Ac": 0.02, "Ga": 0.0}, "threshold_shift_V": -0.987, "largest_force_left_eV_per_angstrom": 0.102, "dopants": {"Ac": {"effective_coordination_number": 5.68, "oxygen_bond_angstrom": 2.547, "share_of_its_oxygens_on_Si": 0.64, "share_of_its_oxygens_on_Hf": 0.36}, "Ga": {"effective_coordination_number": 3.93, "oxygen_bond_angstrom": 1.861, "share_of_its_oxygens_on_Si": 0.5, "share_of_its_oxygens_on_Hf": 0.5}}, "Si_O_Si_bridges": 40, "oxygens_on_one_Si": 16, "O_O_bonds": 0}, "structure_from_the_learned_potentials": {"cell_angstrom": [10.5, 10.5, 30.0], "elements": "Si O O Si Si O O O O Si O O O Si O Si O Si O O O O Si O Si Si Si Si O O Si O O O Si Si Si Si O O O O Si O O O Si O O O O O O O O Si O O O O O O O O O Si O Si O Si O Si O O O Hf O O Hf O Hf Hf Hf O O Hf Hf O Hf O O O Hf O Hf O O O O O Hf Hf O O Hf O Hf O O O O O O Hf Hf O O Hf O O O O O Hf O Hf O O O Hf O Hf O O O Hf Hf O O Hf O O O O O O O O O Ac Ac O Ac O Ga O O O Ac Ac Ac O O Ga", "tags": "01111010111010101101110001110011001101001000010100111111110111100010000121221121212121122221121111212221221111211112212212112222221221121211212111111111111111111111", "positions_angstrom": [[6.169, 8.598, 8.748], [0.351, 0.169, 12.225], [10.066, 3.233, 9.885], [9.729, 10.06, 11.302], [8.318, 2.907, 15.966], [3.147, 6.063, 6.989], [2.063, 7.259, 11.789], [7.966, 6.501, 6.245], [5.617, 8.129, 10.221], [7.887, 8.711, 13.581], [0.64, 5.232, 14.944], [3.481, 0.656, 8.408], [8.904, 3.248, 17.376], [1.668, 5.991, 7.679], [6.625, 7.987, 12.824], [1.436, 3.488, 6.38], [3.138, 1.528, 12.293], [3.891, 0.345, 13.265], [7.749, 8.847, 8.939], [3.273, 5.722, 15.405], [5.039, 1.166, 10.439], [3.265, 0.474, 14.765], [9.06, 3.06, 6.725], [9.16, 4.525, 7.37], [2.323, 1.757, 8.596], [0.38, 4.077, 11.006], [5.784, 4.463, 12.3], [1.534, 6.205, 10.699], [2.502, 4.258, 5.367], [5.231, 5.897, 5.589], [8.784, 7.836, 9.666], [0.089, 3.423, 12.442], [0.892, 1.212, 9.118], [1.892, 6.64, 9.159], [6.436, 7.307, 11.363], [1.988, 4.711, 15.689], [6.396, 6.218, 6.733], [2.771, 8.009, 13.084], [6.425, 4.864, 7.67], [9.197, 1.808, 7.759], [8.915, 7.641, 14.192], [5.918, 7.503, 7.588], [6.14, 3.351, 7.093], [2.119, 2.193, 7.044], [5.834, 2.175, 8.163], [2.948, 2.638, 9.817], [3.899, 4.96, 6.016], [4.112, 7.131, 13.475], [10.445, 3.09, 5.785], [4.702, 3.563, 6.344], [1.908, 8.221, 14.404], [4.772, 3.49, 11.529], [10.426, 5.731, 11.023], [1.949, 4.616, 10.891], [5.755, 5.867, 11.516], [3.939, 2.228, 11.037], [7.265, 3.853, 12.428], [9.089, 0.763, 10.323], [7.493, 2.953, 6.21], [5.148, 4.672, 13.793], [7.969, 7.068, 10.852], [9.964, 8.733, 10.36], [2.459, 3.202, 15.238], [9.209, 6.753, 8.577], [0.376, 6.528, 6.758], [5.028, 0.92, 8.827], [8.468, 9.692, 12.328], [9.854, 1.72, 9.241], [5.696, 10.062, 8.327], [9.309, 6.097, 7.128], [1.32, 4.409, 7.74], [4.6, 6.004, 14.536], [7.174, 10.179, 22.816], [0.274, 3.504, 19.114], [1.92, 2.444, 24.581], [5.425, 3.815, 23.106], [5.602, 6.307, 20.408], [7.068, 1.799, 15.874], [3.676, 6.399, 24.209], [10.466, 8.658, 18.996], [1.924, 3.814, 23.108], [5.445, 10.084, 19.233], [8.924, 9.065, 23.108], [5.484, 10.214, 16.992], [5.427, 5.254, 24.632], [7.191, 2.265, 20.484], [0.09, 7.32, 20.492], [7.173, 7.653, 22.624], [0.176, 6.4, 24.209], [0.171, 7.652, 22.624], [8.924, 7.695, 24.582], [5.358, 8.816, 20.963], [1.832, 10.014, 19.137], [5.426, 0.004, 24.631], [1.888, 4.814, 19.257], [3.808, 8.701, 18.856], [3.624, 5.982, 18.957], [8.966, 3.54, 20.915], [1.921, 7.694, 24.584], [7.148, 0.88, 18.841], [1.923, 9.064, 23.11], [7.176, 6.4, 24.208], [3.669, 7.652, 22.625], [7.113, 8.793, 19.041], [0.174, 1.151, 24.206], [0.174, 10.178, 22.818], [0.168, 2.108, 20.527], [5.52, 4.345, 17.191], [1.937, 0.97, 20.694], [8.246, 6.065, 17.452], [0.17, 2.402, 22.622], [1.865, 6.282, 20.728], [1.851, 4.727, 17.25], [9.065, 4.634, 18.953], [7.193, 7.524, 20.577], [8.924, 0.003, 24.632], [3.668, 2.402, 22.623], [5.22, 4.674, 19.242], [0.176, 4.929, 22.819], [1.925, 0.003, 24.632], [2.01, 3.532, 20.968], [5.422, 2.445, 24.577], [8.751, 6.26, 20.37], [3.661, 7.413, 20.449], [1.927, 5.252, 24.633], [3.675, 1.151, 24.207], [8.921, 2.445, 24.578], [3.674, 4.928, 22.818], [5.422, 7.695, 24.58], [8.924, 3.816, 23.106], [8.858, 1.043, 20.732], [7.175, 1.152, 24.205], [3.674, 10.178, 22.818], [0.145, 0.683, 18.973], [3.645, 3.355, 18.906], [5.424, 9.066, 23.107], [3.609, 2.083, 20.528], [7.17, 2.404, 22.621], [5.3, 3.536, 20.962], [8.867, 10.118, 19.255], [8.925, 5.254, 24.632], [8.915, 8.813, 20.983], [7.175, 4.931, 22.816], [5.398, 1.036, 20.65], [0.199, 6.054, 18.794], [3.448, 9.429, 12.598], [7.746, 4.306, 15.26], [7.125, 3.897, 19.233], [7.424, 9.83, 14.637], [10.151, 7.765, 16.748], [9.251, 5.293, 13.563], [5.416, 0.762, 13.272], [1.037, 1.671, 13.976], [5.743, 6.627, 15.513], [6.833, 5.436, 16.488], [3.608, 0.746, 18.707], [8.773, 9.764, 17.127], [1.685, 9.327, 17.162], [4.353, 2.225, 16.691], [7.526, 1.506, 13.133], [3.642, 8.644, 16.28], [1.937, 8.78, 20.804], [9.321, 2.328, 14.782], [7.238, 10.451, 16.441]]}, "structure_after_r2SCAN": {"cell_angstrom": [10.5, 10.5, 30.0], "elements": "Si O O Si Si O O O O Si O O O Si O Si O Si O O O O Si O Si Si Si Si O O Si O O O Si Si Si Si O O O O Si O O O Si O O O O O O O O Si O O O O O O O O O Si O Si O Si O Si O O O Hf O O Hf O Hf Hf Hf O O Hf Hf O Hf O O O Hf O Hf O O O O O Hf Hf O O Hf O Hf O O O O O O Hf Hf O O Hf O O O O O Hf O Hf O O O Hf O Hf O O O Hf Hf O O Hf O O O O O O O O O Ac Ac O Ac O Ga O O O Ac Ac Ac O O Ga", "tags": "01111010111010101101110001110011001101001000010100111111110111100010000121221121212121122221121111212221221111211112212212112222221221121211212111111111111111111111", "positions_angstrom": [[6.169, 8.598, 8.748], [0.155, 0.178, 12.263], [10.036, 3.239, 9.836], [9.593, 10.053, 11.294], [7.937, 3.116, 15.779], [3.147, 6.063, 6.989], [1.86, 7.364, 11.697], [7.966, 6.501, 6.245], [5.538, 8.19, 10.179], [7.663, 8.825, 13.504], [0.362, 5.461, 14.783], [3.481, 0.656, 8.408], [8.524, 3.438, 17.199], [1.668, 5.991, 7.679], [6.437, 8.011, 12.774], [1.436, 3.488, 6.38], [2.877, 1.61, 12.134], [3.608, 0.468, 13.151], [7.749, 8.847, 8.939], [2.975, 5.913, 15.27], [4.993, 1.242, 10.426], [2.955, 0.608, 14.631], [9.06, 3.06, 6.725], [9.16, 4.525, 7.37], [2.323, 1.757, 8.596], [0.279, 4.116, 10.987], [5.566, 4.576, 12.266], [1.432, 6.228, 10.674], [2.502, 4.258, 5.367], [5.231, 5.897, 5.589], [8.736, 7.799, 9.694], [-0.117, 3.494, 12.394], [0.892, 1.212, 9.118], [1.892, 6.64, 9.159], [6.292, 7.33, 11.324], [1.688, 4.898, 15.519], [6.396, 6.218, 6.733], [2.536, 8.153, 12.975], [6.425, 4.864, 7.67], [9.197, 1.808, 7.759], [8.692, 7.797, 14.16], [5.918, 7.503, 7.588], [6.14, 3.351, 7.093], [2.119, 2.193, 7.044], [5.834, 2.175, 8.163], [2.949, 2.743, 9.701], [3.899, 4.96, 6.016], [3.877, 7.276, 13.335], [10.445, 3.09, 5.785], [4.702, 3.563, 6.344], [1.648, 8.37, 14.266], [4.603, 3.552, 11.514], [10.316, 5.756, 10.892], [1.854, 4.648, 10.926], [5.523, 5.936, 11.404], [3.828, 2.283, 10.992], [7.049, 3.986, 12.362], [9.035, 0.75, 10.25], [7.493, 2.953, 6.21], [4.89, 4.836, 13.722], [7.838, 7.036, 10.833], [9.894, 8.699, 10.405], [2.174, 3.402, 15.052], [9.209, 6.753, 8.577], [0.376, 6.528, 6.758], [5.028, 0.92, 8.827], [8.235, 9.717, 12.186], [9.854, 1.72, 9.241], [5.696, 10.062, 8.327], [9.309, 6.097, 7.128], [1.32, 4.409, 7.74], [4.322, 6.177, 14.431], [6.775, 10.371, 22.611], [-0.111, 3.705, 18.928], [1.521, 2.636, 24.377], [5.026, 4.007, 22.901], [5.23, 6.523, 20.183], [6.697, 2.0, 15.685], [3.277, 6.591, 24.004], [10.104, 8.875, 18.825], [1.525, 4.006, 22.904], [5.069, 10.28, 19.058], [8.524, 9.257, 22.904], [5.155, 10.396, 16.812], [5.028, 5.445, 24.428], [6.804, 2.453, 20.287], [-0.288, 7.519, 20.3], [6.774, 7.845, 22.42], [-0.223, 6.592, 24.004], [-0.228, 7.844, 22.42], [8.525, 7.887, 24.377], [4.979, 9.018, 20.772], [1.445, 10.213, 18.947], [5.027, 0.196, 24.427], [1.506, 5.009, 19.068], [3.434, 8.898, 18.685], [3.232, 6.18, 18.781], [8.58, 3.734, 20.724], [1.522, 7.886, 24.379], [6.76, 1.087, 18.655], [1.524, 9.256, 22.905], [6.777, 6.592, 24.003], [3.27, 7.844, 22.421], [6.734, 8.994, 18.844], [-0.225, 1.343, 24.002], [-0.225, 10.37, 22.614], [-0.219, 2.303, 20.323], [5.163, 4.58, 17.022], [1.546, 1.168, 20.499], [7.87, 6.271, 17.365], [-0.229, 2.594, 22.418], [1.481, 6.481, 20.548], [1.495, 4.896, 17.075], [8.677, 4.832, 18.773], [6.824, 7.72, 20.371], [8.525, 0.195, 24.427], [3.268, 2.594, 22.418], [4.836, 4.878, 19.051], [-0.223, 5.121, 22.614], [1.526, 0.194, 24.428], [1.63, 3.725, 20.767], [5.022, 2.637, 24.373], [8.379, 6.463, 20.198], [3.277, 7.608, 20.258], [1.528, 5.444, 24.429], [3.276, 1.343, 24.002], [8.522, 2.637, 24.373], [3.275, 5.12, 22.614], [5.023, 7.886, 24.375], [8.525, 4.008, 22.902], [8.477, 1.244, 20.524], [6.776, 1.343, 24.0], [3.274, 10.37, 22.614], [-0.231, 0.897, 18.76], [3.288, 3.548, 18.706], [5.024, 9.258, 22.903], [3.223, 2.278, 20.324], [6.771, 2.596, 22.417], [4.899, 3.741, 20.77], [8.498, 10.318, 19.047], [8.526, 5.446, 24.427], [8.523, 9.018, 20.785], [6.776, 5.123, 22.612], [5.016, 1.236, 20.47], [-0.168, 6.255, 18.61], [3.226, 9.551, 12.46], [7.404, 4.543, 15.118], [6.741, 4.089, 19.061], [7.16, 10.008, 14.463], [9.885, 7.918, 16.571], [8.986, 5.41, 13.398], [5.122, 0.919, 13.177], [0.732, 1.75, 14.018], [5.432, 6.852, 15.402], [6.51, 5.642, 16.352], [3.244, 0.938, 18.533], [8.442, 10.0, 16.94], [1.33, 9.544, 16.989], [4.056, 2.399, 16.509], [7.27, 1.58, 12.922], [3.338, 8.779, 16.157], [1.555, 8.978, 20.619], [8.946, 2.545, 14.606], [6.899, 10.661, 16.268]]}, "run_times": ["melt and quench of 2 cells with the learned potential PET-MAD, 64 runs (164 atoms): 3,773 to 7,438 s each on 4 vCPUs (AMD EPYC).", "r²SCAN relaxation, 128 runs (164 atoms): 340 to 8,489 s each on 16 vCPUs (AMD EPYC, Intel Xeon).", "HSE06 single point, 4 runs (164 atoms): 819 to 1,460 s each on 16 vCPUs (AMD EPYC)."]}